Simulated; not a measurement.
{"formula": "MoIrZn", "space_group": "P4mm", "property": "plasma frequency and Fermi velocity", "method": {"name": "r²SCAN", "program": "The DFT code and BoltzTraP2 26.3.1", "known_error": "In our tests on 28 metals, its plasma frequencies missed the measured ones by 13% in the median and were mostly too high, most of all in the magnets Fe and FeSn, at 1.7 and 2.6 times the measured."}, "notes": ["BoltzTraP2 interpolated the bands from 225 irreducible k-points. The sums over the Fermi surface are at 300 K, without spin–orbit coupling. The plasma frequency is Drude's, unscreened. All electrons are taken to have one mean free path λ, which isn't calculated. Correlations that make electrons heavier are left out."], "values": {"plasma_frequency_eV": 5.26, "rms_fermi_velocity_1e5_m_per_s": 6.24, "resistivity_times_mean_free_path_1e-16_ohm_m2": 12.2, "lowest_plasma_frequency_eV": 3.42, "highest_plasma_frequency_eV": 5.97, "resistivity_times_mean_free_path_along_best_axis_1e-16_ohm_m2": 9.33, "resistivity_times_mean_free_path_along_worst_axis_1e-16_ohm_m2": 31.1}, "structure": {"cell": {"a": 2.793, "c": 11.074}, "sites": [["Mo", "1a", 0, 0, 0], ["Mo", "1a", 0, 0, 0.3466], ["Ir", "1b", 0.5, 0.5, 0.1668], ["Ir", "1b", 0.5, 0.5, 0.5087], ["Zn", "1a", 0, 0, 0.6686], ["Zn", "1b", 0.5, 0.5, 0.8284]], "relaxed_in": "r²SCAN", "starting_structure": "a calculated one from the Alexandria database"}, "ground_state": {"method": "r²SCAN", "program": "dft", "energy_above_hull_meV_per_atom": 58, "magnetic_order": "none"}, "notes_on_the_results": {"notes": ["The plasma frequency is 5.97 eV in the ab plane and 3.42 along c, with a root mean square of 5.26. On their own k-mesh, these sums have 0.39 states per eV and atom at the Fermi level.", "The resistivity times λ is 9.33 × 10⁻¹⁶ Ω m² in the ab plane and 31.1 along c, with a harmonic mean of 12.2."]}, "run_times": {"this_property": ["r²SCAN single point with band energies, 3 runs (6 atoms, 512 k-points): from 16 s (bands at 98 k-points) to 36 s (bands at 320 k-points) on 4 vCPUs (AMD EPYC), summing to 76 s.", "BoltzTraP2, band interpolation and Boltzmann transport, 2 runs (6 atoms, 8 bands): 10 s (98 irreducible k-points) and 12 s (225 irreducible k-points) on 4 vCPUs (AMD EPYC).", "Together these used 6.5 vCPU-minutes."]}}